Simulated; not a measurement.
{"film": "amorphous In–Zn oxide (In:Zn = 1:2)", "defect": "one added H", "method": "Plane-wave PAW DFT in VASP 6.6.1, with the potentials In_d, Ga_d_GW, Zn, O and H, at 450 eV, in a periodic amorphous cell of about 72 metal atoms, made self-consistent at the one k-point (¼, ¼, ¼). Each run begins with a rough one in PBEsol, which in a charged cell gives a BRMIX warning, as it starts from neutral atoms. Every run is a single point at a structure that r²SCAN relaxed in our DFT code, in a cell that a learned potential had quenched. A defect's structure is a minimum from a search about one site. It needn't be the lowest there, nor its charge the stable one. The cell has one defect for about 100 O, and a uniform background cancels any charge. Its O are matched to the perfect film's by the least movement, which also names any vacant site, and a distance from the defect is from the nearest of that site and its H. r²SCAN and LAK are meta-GGAs, and HSE06 is a screened hybrid. A hyperfine coupling, as ESR or ENDOR sees it, is between the cell's one unpaired electron and a nucleus, with the atoms at rest, scalar relativity and no spin–orbit coupling. It has an isotropic (Fermi contact) part and a dipolar one, and its principal values include both. The core's polarisation is included for O, and left out for the metals. The nuclear g-factors are 5.586 for ¹H, −0.758 for ¹⁷O, 1.231 for ¹¹⁵In, 1.344 for ⁶⁹Ga and 0.350 for ⁶⁷Zn, from PySCF's table. An atom's spin is that within its own sphere, so the atoms' spins add up to less than one, and H's small sphere holds only about 37% of a neutral H atom's. The spread is the share of the atoms over which the spin lies, by the participation ratio of their spins' sizes. The pattern's standard deviation is that in field of all the ESR lines together, resolved splittings included, from the couplings of all the cell's In, Ga and H, taken as those isotopes, over all directions, at a g of 2 and in a much greater field. It isn't one line's width, and where one nucleus gives most of it, ESR may see separate lines. In, Ga and Zn count as bonded to O within 2.65, 2.35 and 2.5 Å, and to H within 2.45, 2.2 and 2.25, and H to O within 1.3.", "film's_making": "The film is modelled by 7 cubic, periodic and stoichiometric cells of 156 atoms, with no surface and no hydrogen of their own. A learned potential cooled each from a melt, at 10 K/ps from 1,900 to 700 K, at no pressure. 1 more of this film's cells was dropped for beginning to crystallise. r²SCAN relaxed the cells to zero pressure, though a cube keeps a shear stress of about 1 GPa, and aged them: it put a vacancy (neutral, and +2) or a proton at each O, or a hydride beside each metal atom, relaxed, undid that and relaxed again, and kept any form that was over 0.04 eV lower with no O–O or metal–metal bond. A wider search can still find lower ones. A sputtered or ALD film isn't made so, and its structure may differ.", "known_errors": "Such a form is almost never the stable one, and many sites have none. Of about 2,100, 99% lay over the mean of the two neighbouring charges in HSE06, and a neutral H atom by 1.7 to 3.2 eV. In eight small radicals in r²SCAN, each element's largest principal values were on average within 3% of those of PySCF with all electrons. In another, whose spin lies in a p orbital of O, r²SCAN's isotropic part there was 50% too large, and HSE06's 4%. At a Zn with spin in its d shell, the core's term that is left out can exceed the isotropic coupling. In six defects' cells in r²SCAN, four k-points moved the largest isotropic coupling by at most 3%, though in three the gap closed, so a larger cell, which wasn't tried, might not hold the electron so. LAK's and HSE06's values are at r²SCAN's structure, and would differ at their own. No second code has repeated a film.", "lab_check": "Against the largest principal values at ten nuclei, of interstitial Zn in ZnSe, H in CaF₂, muonium in MgO and the radicals ZnH, GaO and InO, HSE06's median miss was 5%, with eight within 30%, which passes our bars of 15% and three quarters. r²SCAN's was 5%, and LAK's 6%. But the only Ga and In among them, in GaO and InO, were 46 and 68% too small in HSE06, 30 and 44% in r²SCAN, and 10 and 12% in LAK. We found no measured coupling of a vacancy, or in a film.", "series": "Hyperfine couplings: added H atoms in amorphous In–Zn oxide (In:Zn = 1:2)", "cell": {"name": "cell 2, site 96", "atoms_with_no_defect": "In24 Zn48 O84", "side_Å": 12.53, "film's_density_g/cm³": 6.17}, "charge": "0", "hydrogen_is": "H on metal", "about_this_form": ["This form is a minimum in r²SCAN, but not in HSE06. Relaxing it in HSE06 in our DFT code led to another structure, with a move of 1.9 Å and a formation energy about 2.8 eV lower, whose highest electron lies in the conduction band. All values here, HSE06's included, are at r²SCAN's structure."], "electrons": "one fewer than O²⁻, OH⁻, H⁻ and H₂ need, as with a neutral H atom or a hole on O", "spin's_spread": {"r²SCAN": 0.071, "LAK": 0.072, "HSE06": 0.051}, "atom_with_the_most_spin_in_its_sphere": {"r²SCAN": "H 156", "LAK": "H 156", "HSE06": "H 156"}, "nuclei,_which_are_any_H_and_the_atoms_with_the_most_spin_or_contact_density": [{"nucleus": "¹H of atom 156", "neighbours_(and_how_many_O_each_metal_has)": "Zn at 1.76 Å (4 O), Zn at 1.78 Å (3 O); nearest O at 2.35 and 2.64 Å", "spin_in_s,_p_and_d": {"r²SCAN": "0.172 0.001 0.000", "LAK": "0.169 0.001 0.000", "HSE06": "0.219 0.000 0.000"}, "isotropic_coupling_MHz": {"r²SCAN": 665, "LAK": 649, "HSE06": 831}, "principal_values_MHz": {"r²SCAN": [663, 664, 667], "LAK": [648, 649, 651], "HSE06": [828, 830, 833]}}, {"nucleus": "¹⁷O of atom 98", "neighbours_(and_how_many_O_each_metal_has)": "Zn at 1.91 Å (4 O), Zn at 1.93 Å (4 O), In at 2.03 Å (4 O)", "from_the_defect_Å": 2.35, "in_the_perfect_film": "Zn at 1.90 Å (4 O), Zn at 1.94 Å (4 O), In at 2.04 Å (4 O)", "moved_from_there_Å": 0.14, "spin_in_s,_p_and_d": {"r²SCAN": "0.006 0.097 0.000", "LAK": "0.006 0.103 0.000", "HSE06": "0.007 0.108 0.000"}, "isotropic_coupling_MHz": {"r²SCAN": -50.7, "LAK": -53.8, "HSE06": -54.0}, "principal_values_MHz": {"r²SCAN": [-32.2, -32.5, -87.3], "LAK": [-35.6, -35.8, -90.0], "HSE06": [-33.4, -33.7, -95.0]}}, {"nucleus": "¹⁷O of atom 110", "neighbours_(and_how_many_O_each_metal_has)": "Zn at 1.93 Å (3 O), Zn at 1.96 Å (4 O), Zn at 1.98 Å (4 O), In at 2.35 Å (6 O)", "from_the_defect_Å": 2.64, "in_the_perfect_film": "Zn at 1.90 Å (3 O), Zn at 1.97 Å (4 O), Zn at 1.98 Å (4 O), In at 2.37 Å (6 O)", "moved_from_there_Å": 0.05, "spin_in_s,_p_and_d": {"r²SCAN": "0.002 0.079 0.000", "LAK": "0.003 0.081 0.000", "HSE06": "0.003 0.077 0.000"}, "isotropic_coupling_MHz": {"r²SCAN": -17.2, "HSE06": -15.2}, "principal_values_MHz": {"r²SCAN": [-2.0, -2.3, -47.3], "LAK": [-6.6, -6.9, -50.1], "HSE06": [-0.2, -0.5, -44.9]}}, {"nucleus": "⁶⁷Zn of atom 42", "neighbours": "O at 1.93, 2.03, 2.05 and 2.10 Å; H at 1.76 Å; nearest metal In at 3.02 Å", "from_the_defect_Å": 1.76, "in_the_perfect_film": "O at 1.90, 2.02, 2.03 and 2.05 Å; nearest metal In at 3.01 Å", "moved_from_there_Å": 0.12, "spin_in_s,_p_and_d": {"r²SCAN": "-0.008 0.000 0.070", "LAK": "-0.008 -0.002 0.074", "HSE06": "-0.009 0.001 0.065"}, "isotropic_coupling_MHz": {"r²SCAN": -35.1, "LAK": -35.7, "HSE06": -42.1}, "principal_values_MHz": {"r²SCAN": [-20.9, -34.1, -50.4], "LAK": [-20.9, -34.5, -51.8], "HSE06": [-27.4, -42.0, -56.9]}}, {"nucleus": "⁶⁷Zn of atom 56", "neighbours": "O at 1.93, 1.93 and 1.94 Å; H at 1.78 Å; nearest metal Zn at 3.07 Å", "from_the_defect_Å": 1.78, "in_the_perfect_film": "O at 1.90, 1.91 and 1.92 Å; nearest metal Zn at 2.92 Å", "moved_from_there_Å": 0.3, "spin_in_s,_p_and_d": {"r²SCAN": "-0.007 0.016 0.046", "LAK": "-0.007 0.015 0.047", "HSE06": "-0.008 0.021 0.044"}, "isotropic_coupling_MHz": {"r²SCAN": -32.8, "LAK": -32.8, "HSE06": -39.2}, "principal_values_MHz": {"r²SCAN": [-15.7, -39.2, -43.5], "LAK": [-15.4, -39.2, -43.8], "HSE06": [-20.4, -47.0, -50.3]}}, {"nucleus": "¹¹⁵In of atom 18", "neighbours": "O at 2.06, 2.08, 2.17, 2.20 and 2.22 Å; nearest metal Zn at 2.91 Å", "from_the_defect_Å": 3.12, "in_the_perfect_film": "O at 2.06, 2.08, 2.17, 2.20 and 2.23 Å; nearest metal Zn at 2.90 Å", "moved_from_there_Å": 0.01, "spin_in_s,_p_and_d": {"r²SCAN": "-0.001 -0.001 0.000", "LAK": "-0.001 -0.001 0.000", "HSE06": "-0.001 -0.001 0.000"}, "isotropic_coupling_MHz": {"r²SCAN": -20.1, "LAK": -21.7, "HSE06": -20.2}, "principal_values_MHz": {"r²SCAN": [-19.7, -20.1, -20.6], "LAK": [-21.6, -22.4], "HSE06": [-19.7, -20.4, -20.7]}}, {"nucleus": "⁶⁷Zn of atom 33", "neighbours": "O at 1.97, 1.98, 2.03 and 2.11 Å; nearest metal Zn at 2.90 Å", "from_the_defect_Å": 3.22, "in_the_perfect_film": "O at 1.98, 1.98, 2.04 and 2.11 Å; nearest metal Zn at 2.86 Å", "moved_from_there_Å": 0.05, "spin_in_s,_p_and_d": {"r²SCAN": "-0.002 -0.001 0.004", "LAK": "-0.002 -0.002 0.004", "HSE06": "-0.001 -0.001 0.002"}, "isotropic_coupling_MHz": {"r²SCAN": -6.8, "LAK": -7.3, "HSE06": -6.1}, "principal_values_MHz": {"r²SCAN": [-5.9, -6.7, -7.7], "LAK": [-6.4, -7.2, -8.2], "HSE06": [-5.7, -6.1, -6.5]}}], "ESR_pattern's_standard_deviation_mT": {"whole": {"r²SCAN": 12.8, "LAK": 12.6, "HSE06": 15.5}, "without_the_nucleus_that_adds_most": {"r²SCAN": 4.7, "LAK": 4.8, "HSE06": 4.5}}, "run_times": ["r²SCAN single point with spin, and hyperfine couplings, in VASP (157 atoms): 927 s on 16 vCPUs (Intel Xeon).", "LAK single point with spin, and hyperfine couplings, in VASP (157 atoms): 1,622 s on 16 vCPUs (Intel Xeon).", "HSE06 single point with spin, and hyperfine couplings, in VASP (157 atoms): 3,439 s on 32 vCPUs (AMD EPYC)."]}